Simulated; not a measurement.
{"formula": "Sc6BiP2S3", "space_group": "C2/m", "property": "Bader charges", "method": {"name": "r²SCAN, with Bader's analysis of the density", "program": "our DFT code", "known_error": "In our tests on over 100 crystals, our DFT code's and VASP's mean charges of an element differed by 0.01 e in the median, and by about 0.3 e at most, in perchlorates, where our DFT code's match a calculation with all the electrons."}, "notes": ["Sites are numbered by element in the order of the structure's list, and are given only where an element's atoms differ by 0.05 e or more.", "A Bader charge is not an oxidation state: in a salt it's usually smaller, and in an alloy it also counts how the atoms share the space.", "Our own script averages the atoms' charges, and gives any maximum of the density on a bond between two like atoms of a non-metal or metalloid to those atoms.", "Electrons between the atoms, as in an electride, count as an atom's unless the density has a maximum there.", "The values leave out spin–orbit coupling."], "structure": {"cell": {"a": 16.592, "b": 3.79, "c": 7.687, "beta": 102.95}, "sites": [["Sc", "4i", 0.171, 0, 0.5782], ["Sc", "4i", 0.177, 0, 0.1046], ["Sc", "4i", 0.4951, 0, 0.7204], ["Bi", "2a", 0, 0, 0], ["P", "4i", 0.3321, 0, 0.6631], ["S", "2c", 0, 0, 0.5], ["S", "4i", 0.3358, 0, 0.167]], "relaxed_in": "r²SCAN", "starting_structure": "a calculated one from the Alexandria database"}, "values": {"mean_charges_e": {"Sc": 1.65, "Bi": -1.42, "P": -1.91, "S": -1.55}, "charges_of_unlike_sites_e": {"Sc1": 1.67, "Sc2": 1.67, "Sc3": 1.61, "S1": -1.6, "S2": -1.52}, "mean_basin_volumes_Å3": {"Sc": 11.1, "Bi": 34.2, "P": 27.8, "S": 26.5}}, "ground_state": {"method": "r²SCAN", "program": "our DFT code", "energy_above_hull_meV_per_atom": 75, "magnetic_order": "none"}, "run_times": {"this_property": ["Our DFT code, r²SCAN single point with Bader charges (12 atoms, 450 k-points): 16 s on 16 vCPUs (AMD EPYC)."]}}